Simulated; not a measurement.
{"formula": "Ba3GeO5", "space_group": "R3m", "property": "large polarons", "method": {"name": "r²SCAN, by Fröhlich's model and Feynman's solution of it, from the band masses, the Born charges and the vibrations at Γ", "program": "dft", "known_error": "In our tests on six simple semiconductors and halides, the electrons' coupling lay within 20% of the value that follows from measurements in five (listed by Devreese, arXiv:cond-mat/0004497) and was half of it in CuCl (whose measured phonon we took from memory), and holes, edges of d or f bands and compounds of Pb, Bi or Po weren't tested."}, "notes": ["Masses are in electron masses, at the polar phonons' energy from each band edge, and α is the Fröhlich coupling. The model leaves out short-range forces, which can trap a carrier whatever its α.", "The remaining notes are on the crystal's structure and ground state.", "The gap in r²SCAN is typically 20 to 30% too narrow, by our tests."], "caution": "Some of these results are doubtful; see the notes after them.", "structure": {"cell": {"a": 7.975, "c": 28.396}, "sites": [["Ba", "9b", 0.1567, 0.8433, 0], ["Ba", "9b", 0.1659, 0.8341, 0.7772], ["Ba", "9b", 0.1767, 0.8233, 0.5548], ["Ge", "3a", 0, 0, 0.2215], ["Ge", "3a", 0, 0, 0.4404], ["Ge", "3a", 0, 0, 0.6611], ["O", "3a", 0, 0, 0.0562], ["O", "3a", 0, 0, 0.1595], ["O", "3a", 0, 0, 0.3779], ["O", "3a", 0, 0, 0.5987], ["O", "3a", 0, 0, 0.8291], ["O", "3a", 0, 0, 0.9431], ["O", "9b", 0.1204, 0.8796, 0.6822], ["O", "9b", 0.1209, 0.8791, 0.4611], ["O", "9b", 0.2121, 0.7879, 0.9079]], "relaxed_in": "r²SCAN", "starting_structure": "a calculated one from the Alexandria database"}, "values": {"electron_frohlich_coupling": null, "electron_polaron_binding_meV": null, "electron_polaron_mass_m_e": null, "hole_frohlich_coupling": null, "hole_polaron_binding_meV": null, "hole_polaron_mass_m_e": null, "mean_longitudinal_polar_phonon_meV": null}, "ground_state": {"method": "r²SCAN", "program": "dft", "energy_above_hull_meV_per_atom": 51, "magnetic_order": "none"}, "notes_on_the_results": {"notes": ["A vibration at Γ is too near zero to tell whether the crystal would distort. It lies at 20i cm⁻¹, and its kinetic energy is 73% Ba and 27% O.", "ε∞ is 3.40. What follows is for the undistorted crystal, and leaves out any vibration that stays imaginary with the long wave's own field. By the others, 1/ε∞ − 1/ε₀, as a mean over directions, is 0.219. The longitudinal polar modes that screen most lie between 23 and 92 meV. One mean stands for them only roughly. Of all this, only ε∞ counts as a value.", "Electrons, at Γ: the conductivity mass is 0.43, and α uses ⟨√m⟩² = 0.43. Summed over the polar modes, α is 2.51, and with a mean phonon of 47 meV the length √(ħ/2mω) is 13.7 Å. The polaron is bound by 122 meV, and its mass is 0.71. None of these numbers for the electrons counts as a value, since the crystal may distort.", "Holes, at Γ: the conductivity mass is 5.0, and α uses ⟨√m⟩² = 7.6. Summed over the polar modes, α is 10.43, and with a mean phonon of 47 meV the length √(ħ/2mω) is 3.3 Å. The polaron is bound by 684 meV, and its mass is 15000. With the band's anisotropy, the coupling is taken to add to the polaron's mass as α = 20.30 would in a round band. By direction and band, the masses run from about 1.2 to 22 or more, so one mass stands for them only roughly. The polaron's binding and mass are unsure, since so strongly coupled a carrier may well trap itself and hop, which a large polaron's model doesn't describe. None of these numbers for the holes counts as a value, since the crystal may distort.", "The remaining notes are on the crystal's structure and ground state.", "The crystal lies 51 meV per atom above another structure of this formula, one from the Materials Project in space group P4/ncc."]}, "run_times": {"this_property": ["r²SCAN DFPT Γ-point phonons, permittivity and Born charges with their ground state (27 atoms, 25 k-points, further k-points of its own for the field's response): 1.9 min on 16 vCPUs (AMD EPYC).", "r²SCAN single point with band energies (27 atoms, 25 k-points, bands at 56 k-points): 37 s on 16 vCPUs (AMD EPYC).", "Together these used 40 vCPU-minutes."]}}